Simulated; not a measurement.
{"formula": "Ca2LuRuO6", "space_group": "P2_1/c", "property": "infrared spectrum", "method": {"name": "r²SCAN, from the harmonic vibrations at Γ and the Born charges, with those charges from Berry phases, and with the electronic permittivity in HSE06", "program": "dft", "known_error": "In our tests of r²SCAN on 200 measured infrared and Raman lines of 41 crystals, half of the frequencies were within 1.6% and nine in ten within 7%, soft ones worst, but no intensity was compared with a measurement; none of those tests was on a magnet."}, "notes": ["In our tests HSE06's electronic permittivity was 5% below the measured one in MnO, and 7 to 25% below PBEsol+U's in four oxides.", "By symmetry, the optical modes are 12Ag + 12Bg, seen in Raman spectra alone; and 17Au + 16Bu, seen in infrared spectra alone.", "Only a few kinds of bond are examined in naming a mode's motion, so it may also stretch others.", "The lines are at their harmonic, transverse frequencies. Stability away from Γ wasn't calculated. Intensities are areas, averaged over directions and for a mole of the formula as it's written. A relative one has the largest as 100, and is null where symmetry forbids the line. Brackets give the direction of the field that is absorbed. Only the main shares of the kinetic energy are given.", "The remaining notes are on the crystal's structure and ground state.", "r²SCAN can choose the wrong magnetic order, or give one to a crystal that really has none."], "caution": "The crystal's structure or ground state is in some doubt; see the notes after the results.", "values": {"infrared_active_lines": 33, "strongest_line_cm-1": 520, "its_intensity_km_per_mol": 1932, "total_intensity_km_per_mol": 12414, "highest_polar_longitudinal_frequency_cm-1": 745, "lines": [{"frequency_cm-1": 89, "symmetry": "Au (∥ b)", "relative_intensity": 0, "raman_active": false, "kinetic_energy": "Lu 62%"}, {"frequency_cm-1": 96, "symmetry": "Bu (⊥ b)", "relative_intensity": 2, "raman_active": false, "kinetic_energy": "Lu 71%"}, {"frequency_cm-1": 114, "symmetry": "Au (∥ b)", "relative_intensity": 0, "raman_active": false, "kinetic_energy": "Lu 66%, Ru 17%"}, {"frequency_cm-1": 130, "symmetry": "Au (∥ b)", "relative_intensity": 1, "raman_active": false, "kinetic_energy": "Lu 35%, Ca 34%, Ru 18%"}, {"frequency_cm-1": 137, "symmetry": "Bu (⊥ b)", "relative_intensity": 11, "raman_active": false, "kinetic_energy": "O 31%, Ca 31%, Ru 25%"}, {"frequency_cm-1": 150, "symmetry": "Ag", "relative_intensity": null, "raman_active": true, "kinetic_energy": "O 73%, Ca 27%"}, {"frequency_cm-1": 155, "symmetry": "Ag", "relative_intensity": null, "raman_active": true, "kinetic_energy": "Ca 75%, O 25%"}, {"frequency_cm-1": 157, "symmetry": "Bu (⊥ b)", "relative_intensity": 5, "raman_active": false, "kinetic_energy": "Ca 54%, Lu 23%"}, {"frequency_cm-1": 162, "symmetry": "Au (∥ b)", "relative_intensity": 0, "raman_active": false, "kinetic_energy": "Ca 73%"}, {"frequency_cm-1": 164, "symmetry": "Bg", "relative_intensity": null, "raman_active": true, "kinetic_energy": "O 61%, Ca 39%"}, {"frequency_cm-1": 182, "symmetry": "Bu (⊥ b)", "relative_intensity": 6, "raman_active": false, "kinetic_energy": "Lu 49%, Ca 38%"}, {"frequency_cm-1": 184, "symmetry": "Au (∥ b)", "relative_intensity": 17, "raman_active": false, "kinetic_energy": "Lu 34%, O 31%, Ru 24%"}, {"frequency_cm-1": 185, "symmetry": "Bg", "relative_intensity": null, "raman_active": true, "kinetic_energy": "Ca 72%, O 28%"}, {"frequency_cm-1": 188, "symmetry": "Ag", "relative_intensity": null, "raman_active": true, "kinetic_energy": "Ca 91%"}, {"frequency_cm-1": 193, "symmetry": "Bu (⊥ b)", "relative_intensity": 32, "raman_active": false, "kinetic_energy": "Lu 39%, O 26%, Ru 25%"}, {"frequency_cm-1": 197, "symmetry": "Au (∥ b)", "relative_intensity": 0, "raman_active": false, "kinetic_energy": "Ca 31%, Ru 25%, Lu 24%"}, {"frequency_cm-1": 203, "symmetry": "Bu (⊥ b)", "relative_intensity": 40, "raman_active": false, "kinetic_energy": "O 40%, Ca 40%"}, {"frequency_cm-1": 216, "symmetry": "Bg", "relative_intensity": null, "raman_active": true, "kinetic_energy": "O 52%, Ca 48%"}, {"frequency_cm-1": 219, "symmetry": "Bg", "relative_intensity": null, "raman_active": true, "kinetic_energy": "Ca 53%, O 47%"}, {"frequency_cm-1": 224, "symmetry": "Au (∥ b)", "relative_intensity": 3, "raman_active": false, "kinetic_energy": "Ca 35%, O 35%, Ru 19%"}, {"frequency_cm-1": 239, "symmetry": "Au (∥ b)", "relative_intensity": 20, "raman_active": false, "kinetic_energy": "O 42%, Ca 37%, Ru 18%"}, {"frequency_cm-1": 246, "symmetry": "Bg", "relative_intensity": null, "raman_active": true, "kinetic_energy": "Ca 55%, O 45%"}, {"frequency_cm-1": 253, "symmetry": "Ag", "relative_intensity": null, "raman_active": true, "kinetic_energy": "Ca 72%, O 28%"}, {"frequency_cm-1": 258, "symmetry": "Bu (⊥ b)", "relative_intensity": 2, "raman_active": false, "kinetic_energy": "Ca 51%, O 23%"}, {"frequency_cm-1": 261, "symmetry": "Ag", "relative_intensity": null, "raman_active": true, "kinetic_energy": "O 79%, Ca 21%"}, {"frequency_cm-1": 277, "symmetry": "Au (∥ b)", "relative_intensity": 1, "raman_active": false, "kinetic_energy": "O 71%, Ca 15%"}, {"frequency_cm-1": 296, "symmetry": "Au (∥ b)", "relative_intensity": 4, "raman_active": false, "kinetic_energy": "O 76%"}, {"frequency_cm-1": 303, "symmetry": "Bu (⊥ b)", "relative_intensity": 0, "raman_active": false, "kinetic_energy": "O 76%, Ru 17%"}, {"frequency_cm-1": 307, "symmetry": "Ag", "relative_intensity": null, "raman_active": true, "kinetic_energy": "O 91%"}, {"frequency_cm-1": 313, "symmetry": "Bu (⊥ b)", "relative_intensity": 1, "raman_active": false, "kinetic_energy": "O 64%, Ru 20%, Ca 16%"}, {"frequency_cm-1": 314, "symmetry": "Bg", "relative_intensity": null, "raman_active": true, "kinetic_energy": "O 78%, Ca 22%"}, {"frequency_cm-1": 344, "symmetry": "Au (∥ b)", "relative_intensity": 2, "raman_active": false, "kinetic_energy": "O 83%"}, {"frequency_cm-1": 356, "symmetry": "Au (∥ b)", "relative_intensity": 53, "raman_active": false, "kinetic_energy": "O 50%, Ru 45%"}, {"frequency_cm-1": 364, "symmetry": "Ag", "relative_intensity": null, "raman_active": true, "kinetic_energy": "O 94%"}, {"frequency_cm-1": 364, "symmetry": "Bu (⊥ b)", "relative_intensity": 17, "raman_active": false, "kinetic_energy": "O 59%, Ru 33%"}, {"frequency_cm-1": 375, "symmetry": "Bu (⊥ b)", "relative_intensity": 51, "raman_active": false, "kinetic_energy": "O 70%, Ru 27%"}, {"frequency_cm-1": 378, "symmetry": "Bg", "relative_intensity": null, "raman_active": true, "kinetic_energy": "O 93%"}, {"frequency_cm-1": 391, "symmetry": "Bu (⊥ b)", "relative_intensity": 65, "raman_active": false, "kinetic_energy": "O 73%, Ru 21%"}, {"frequency_cm-1": 417, "symmetry": "Au (∥ b)", "relative_intensity": 12, "raman_active": false, "kinetic_energy": "O 75%, Ru 20%"}, {"frequency_cm-1": 421, "symmetry": "Ag", "relative_intensity": null, "raman_active": true, "kinetic_energy": "O 100%"}, {"frequency_cm-1": 421, "symmetry": "Bu (⊥ b)", "relative_intensity": 3, "raman_active": false, "kinetic_energy": "O 87%"}, {"frequency_cm-1": 425, "symmetry": "Bg", "relative_intensity": null, "raman_active": true, "kinetic_energy": "O 98%"}, {"frequency_cm-1": 428, "symmetry": "Ag", "relative_intensity": null, "raman_active": true, "kinetic_energy": "O 100%"}, {"frequency_cm-1": 440, "symmetry": "Au (∥ b)", "relative_intensity": 2, "raman_active": false, "kinetic_energy": "O 91%"}, {"frequency_cm-1": 456, "symmetry": "Bg", "relative_intensity": null, "raman_active": true, "kinetic_energy": "O 100%"}, {"frequency_cm-1": 512, "symmetry": "Bu (⊥ b)", "relative_intensity": 37, "raman_active": false, "kinetic_energy": "O 92%", "motion": "stretches Ru–O"}, {"frequency_cm-1": 520, "symmetry": "Au (∥ b)", "relative_intensity": 100, "raman_active": false, "kinetic_energy": "O 93%", "motion": "stretches Ru–O"}, {"frequency_cm-1": 531, "symmetry": "Bu (⊥ b)", "relative_intensity": 75, "raman_active": false, "kinetic_energy": "O 93%", "motion": "stretches Ru–O"}, {"frequency_cm-1": 543, "symmetry": "Au (∥ b)", "relative_intensity": 7, "raman_active": false, "kinetic_energy": "O 88%", "motion": "stretches Ru–O"}, {"frequency_cm-1": 548, "symmetry": "Bu (⊥ b)", "relative_intensity": 71, "raman_active": false, "kinetic_energy": "O 91%", "motion": "stretches Ru–O"}, {"frequency_cm-1": 560, "symmetry": "Au (∥ b)", "relative_intensity": 0, "raman_active": false, "kinetic_energy": "O 83%, Ru 17%", "motion": "stretches Ru–O"}, {"frequency_cm-1": 568, "symmetry": "Ag", "relative_intensity": null, "raman_active": true, "kinetic_energy": "O 100%", "motion": "stretches Ru–O"}, {"frequency_cm-1": 576, "symmetry": "Bg", "relative_intensity": null, "raman_active": true, "kinetic_energy": "O 100%", "motion": "stretches Ru–O"}, {"frequency_cm-1": 584, "symmetry": "Ag", "relative_intensity": null, "raman_active": true, "kinetic_energy": "O 100%", "motion": "stretches Ru–O"}, {"frequency_cm-1": 684, "symmetry": "Bg", "relative_intensity": null, "raman_active": true, "kinetic_energy": "O 98%", "motion": "stretches Ru–O"}, {"frequency_cm-1": 724, "symmetry": "Bg", "relative_intensity": null, "raman_active": true, "kinetic_energy": "O 100%", "motion": "stretches Ru–O"}, {"frequency_cm-1": 742, "symmetry": "Ag", "relative_intensity": null, "raman_active": true, "kinetic_energy": "O 100%", "motion": "stretches Ru–O"}]}, "structure": {"cell": {"a": 5.507, "b": 5.71, "c": 9.599, "beta": 124.59}, "sites": [["Ca", "4e", 0.2649, 0.056, 0.7494], ["Lu", "2a", 0, 0, 0], ["Ru", "2d", 0.5, 0, 0.5], ["O", "4e", 0.1609, 0.0386, 0.2651], ["O", "4e", 0.2659, 0.6888, 0.0523], ["O", "4e", 0.3746, 0.2156, 0.0578]], "relaxed_in": "r²SCAN", "starting_structure": "a calculated one from the Open Quantum Materials Database"}, "ground_state": {"method": "r²SCAN", "program": "dft", "energy_above_hull_meV_per_atom": 0, "magnetic_order": "antiferromagnetic"}, "notes_on_the_results": {"notes": ["The Born charges, as means over directions and each element's atoms, are 2.44 for Ca, 4.92 for Lu, 6.27 for Ru and −2.68 for O. A line's dipole needn't follow from the mean Born charges, since their principal values run from −4.72 to −1.56 for O.", "The remaining notes are on the crystal's structure and ground state.", "Learned potentials relaxed some other structures of this formula and put them higher, and DFT didn't calculate them, so one may still be lower.", "Without a U, the gap in r²SCAN of a compound with moments on an open d shell can be several times too narrow.", "The ground state leaves out spin–orbit coupling, which is strong on Ru, and can change or remove the moments, and with them the order and any gap."]}, "run_times": {"this_property": ["r²SCAN finite-difference Γ-point phonons with their ground state (20 atoms, 96 k-points, spin-polarised): 16 min on 16 vCPUs (AMD EPYC).", "r²SCAN single point with Berry-phase polarisation, 31 runs (20 atoms, 245 k-points, spin-polarised): 36 to 84 s each on 16 vCPUs (AMD EPYC), summing to 34 min.", "HSE06 single point (20 atoms, 36 k-points, spin-polarised): 53 s on 16 vCPUs (AMD EPYC).", "HSE06 DFPT permittivity and Born charges with their ground state (20 atoms, 36 k-points, further k-points of its own for the field's response, spin-polarised): 14 min on 32 vCPUs (AMD EPYC).", "Together these used 21 vCPU-hours."]}}